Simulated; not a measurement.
{"formula": "Rb2NaVF6", "space_group": "R-3m", "property": "Bader charges", "method": {"name": "r²SCAN+U (U = 1 eV on V), with Bader's analysis of the density", "program": "our DFT code", "known_error": "In our tests on over 100 crystals, our DFT code's and VASP's mean charges of an element differed by 0.01 e in the median, and by about 0.3 e at most, in perchlorates, where our DFT code's match a calculation with all the electrons."}, "notes": ["A Bader charge is not an oxidation state: in a salt it's usually smaller, and in an alloy it also counts how the atoms share the space.", "Our own script averages the atoms' charges, and gives any maximum of the density on a bond between two like atoms of a non-metal or metalloid to those atoms.", "The remaining notes are on the crystal's structure and ground state.", "In our tests on five chlorides and bromides, the gap in r²SCAN with a U was up to 1.5 eV too narrow. We have tested no fluoride, whose gap may be several eV too narrow.", "r²SCAN+U can choose the wrong magnetic order, or give one to a crystal that really has none.", "With a U, an order of the d orbitals can distort a crystal far more than it really does."], "caution": "The crystal's structure or ground state is in some doubt; see the notes after the results.", "values": {"mean_charges_e": {"Rb": 0.91, "Na": 0.91, "V": 2.11, "F": -0.8}, "mean_basin_volumes_Å3": {"Rb": 23.5, "Na": 7.8, "V": 7.6, "F": 14.7}}, "structure": {"cell": {"a": 5.963, "c": 14.672}, "sites": [["Rb", "6c", 0, 0, 0.2492], ["Na", "3a", 0, 0, 0], ["V", "3b", 0, 0, 0.5], ["F", "18h", 0.1539, 0.8461, 0.577]], "relaxed_in": "r²SCAN+U (U = 1 eV on V)", "starting_structure": "a measured one from the Crystallography Open Database"}, "ground_state": {"method": "r²SCAN+U", "program": "our DFT code", "energy_above_hull_meV_per_atom": 0, "magnetic_order": "ferromagnetic", "kind_of_order_is_decided_in_this_method": false}, "notes_on_the_results": {"notes": ["The remaining notes are on the crystal's structure and ground state.", "The crystal's structure is within 0.1 Å of space group Fm-3m.", "The crystal's relaxation began in space group Fm-3m with 10 atoms in the primitive cell, and didn't keep that symmetry.", "The magnetic order is undecided, since the lowest states are too close to rank with confidence.", "The gap depends on the order: in r²SCAN+U and on the same k-points, another state, with opposed spins and no net moment, has a gap that is 0.06 eV wider."]}, "run_times": {"this_property": ["Our DFT code, r²SCAN+U single point with Bader charges (10 atoms, 400 k-points, spin-polarised): 29 s on 4 vCPUs (AMD EPYC)."]}}